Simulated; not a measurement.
{"formula": "CsUTe2F", "space_group": "P2_1/m", "property": "a calculation that gave no result", "of": {"calculation": "small strains"}, "method": {"name": "small strains, for the crystal as relaxed in r²SCAN+rVV10", "program": "The DFT code for the ground state"}, "notes": ["The remaining notes are on the crystal's structure and ground state.", "A partly filled 5f shell has several states in r²SCAN, and a calculation can end in one that is up to 0.1 eV per atom above the lowest, with another gap and another ranking of the magnetic orders. In our tests, r²SCAN's volumes for metals with moments on uranium ran from 4% too small to 7% too large.", "DFT can miss strong correlation in the 5f bands of uranium, so the real states at the Fermi level may be quite different.", "r²SCAN+rVV10 can give a metal moments that are too large, or that the real one lacks, and can choose the wrong order."], "caution": "The crystal's structure or ground state is in some doubt; see the notes after the results.", "structure": {"cell": {"a": 8.209, "b": 4.539, "c": 10.232, "beta": 106.76}, "sites": [["Cs", "2e", 0.1844, 0.25, 0.3129], ["U", "2e", 0.3145, 0.25, 0.8295], ["Te", "2e", 0.6731, 0.25, 0.3645], ["Te", "2e", 0.7062, 0.25, 0.9657], ["F", "2e", 0.0482, 0.25, 0.7646]], "relaxed_in": "r²SCAN+rVV10", "starting_structure": "a calculated one from the Alexandria database"}, "ground_state": {"method": "r²SCAN+rVV10", "program": "dft", "energy_above_hull_meV_per_atom": 7, "magnetic_order": "ferromagnetic", "kind_of_order_is_decided_in_this_method": false}, "notes_on_the_results": {"notes": ["A strained cell's electrons did not reach self-consistency.", "The remaining notes are on the crystal's structure and ground state.", "The ground state's moments on uranium are the spins alone, without the orbital moments that spin–orbit coupling brings. The real moments on uranium, and their order, may be quite different, and in many such metals they vanish.", "The magnetic order is undecided, since the lowest states are too close to rank with confidence.", "In its magnetic order, a distortion shifts atoms by up to 0.01 Å, which is averaged out in the structure that is given."]}, "run_times": {"this_calculation": ["r²SCAN+rVV10 relaxation in a fixed cell for the elastic constants, with its SCF unconverged, 15 runs (20 atoms, 150 k-points, spin-polarised): from 20 min to 1.8 h (1 step) on 16 vCPUs (Intel Xeon), summing to 10 h.", "r²SCAN+rVV10 relaxation in a fixed cell for the elastic constants, 8 runs (20 atoms, 150 k-points, spin-polarised): from 53 min (7 steps) to 2.5 h (9 steps) on 16 vCPUs (Intel Xeon), summing to 13 h.", "Together these used 381 vCPU-hours."]}}